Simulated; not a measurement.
{"formula": "Pr5Sn3", "space_group": "P6_3/mcm", "property": "surface energy and work function", "of": {"face": "(1 0 -1 0)", "termination": "Sn, with Pr at 0.49 Å beneath it as cut"}, "method": {"name": "r²SCAN on a slab", "program": "our DFT code", "known_error": "In our r²SCAN tests on four faces of Fe and Ni, work functions were 0.25 to 1.0 eV too low, and Fe's mean surface energy matched measurement; other magnets' are untested."}, "notes": ["The slab was started in the crystal's magnetic order, and no other was tried at the face.", "The surface stress is rough: in our test on one face of a metal, it went from 0.8 to 1.9 N/m with the mesh and the thickness.", "The cut breaks 18.4 Pr–Sn (3.37 to 3.41 Å) and 12.3 Pr–Pr (4.02 Å) bonds per nm², for the two new faces together.", "The slab is bare and stoichiometric. A learned potential (PET-OMat) chose its cut and starting positions, from which r²SCAN relaxed it. A reconstruction may have been missed, and no other thickness was tried.", "The values leave out spin–orbit coupling.", "The remaining notes are on the crystal's structure and ground state.", "Pr is calculated as trivalent, with its 4f electrons held in the core, so their moment and levels are left out. Its PAW file is pslibrary's, regenerated with an added f projector that was set by agreement with VASP.", "The ground state's values with spin–orbit coupling are our DFT code's without it, plus the changes that VASP finds in r²SCAN, since our DFT code can't add it with our PAW files that hold 4f electrons in the core."], "caution": "The crystal's structure or ground state is in some doubt; see the notes after the results.", "structure": {"cell": {"a": 9.372, "c": 6.945}, "sites": [["Pr", "4d", "1/3", "2/3", 0], ["Pr", "6g", 0.2432, 0, 0.25], ["Sn", "6g", 0.6067, 0, 0.25]], "relaxed_in": "r²SCAN", "starting_structure": "a calculated one from the Materials Project", "slab": {"atoms": 32, "thickness_A": 16.2, "surface_cell": {"a": 6.94, "b": 9.37, "gamma": 90.0}}}, "values": {"surface_energy_J_per_m2": 1.01, "work_function_eV": 4.07, "tensile_surface_stress_averaged_over_directions_N_per_m": 1.2, "outer_atoms_move_out_from_slab_middle_A": {"Sn": -0.08}}, "ground_state": {"method": "r²SCAN", "program": "our DFT code", "energy_above_hull_meV_per_atom": 0, "magnetic_order_without_4f_moments": "ferromagnetic", "kind_of_order_is_decided_in_this_method": false}, "notes_on_the_results": {"notes": ["Another cut of this face gives 0.93 J/m², as the mean of its two sides.", "The remaining notes are on the crystal's structure and ground state.", "DFT often gives a metal weak moments, outside its 4f shells, that the real one lacks, so this one's may not be real. In the real crystal, ordered 4f spins can induce such weak moments, and set their order."]}, "run_times": {"this_property": ["The learned potential PET-OMat, first guess at the structure, which DFT may not use (16 atoms): 7 s on 4 vCPUs (Intel Xeon).", "The learned potential PET-OMat, screening and relaxations of candidate slabs, 3 runs (at most 96 atoms): from 58 s (1 face) to 4.6 min (12 faces) on 16 vCPUs (AMD EPYC), summing to 6.8 min.", "Our DFT code, r²SCAN relaxation in a fixed cell (32 atoms, 16 k-points, spin-polarised, cell with vacuum, 7 steps): 7.5 min on 4 vCPUs (AMD EPYC 9R45).", "Our DFT code, r²SCAN relaxation in a fixed cell, 2 runs (32 atoms, spin-polarised, cell with vacuum): 1.9 min (16 k-points, 11 steps) and 6.3 min (24 k-points, 7 steps) on 16 vCPUs.", "Our DFT code, r²SCAN single point, 2 runs (spin-polarised): 2.2 min (16 atoms, 384 k-points) and 2.4 min (32 atoms, 36 k-points, cell with vacuum) on 16 vCPUs (AMD EPYC).", "Our DFT code, r²SCAN single point (16 atoms, 360 k-points, spin-polarised): 4.8 min on 4 vCPUs (Intel Xeon Platinum 8488C).", "Our DFT code, r²SCAN single point, 2 runs (32 atoms, spin-polarised, cell with vacuum): 6 s (36 k-points) and 12 s (48 k-points) on one H100 GPU.", "Our DFT code, r²SCAN relaxation in a fixed cell, 3 runs (32 atoms, spin-polarised, cell with vacuum): from 2.6 min (16 k-points, 4 steps) to 12 min (16 k-points, 10 steps) on 16 vCPUs (AMD EPYC), summing to 18 min.", "Our DFT code, r²SCAN single point, 4 runs (spin-polarised): from 2.3 min (32 atoms, 30 k-points, cell with vacuum) to 20 min (32 atoms, 48 k-points, cell with vacuum) on 16 vCPUs (AMD EPYC), summing to 35 min.", "Together these used 20 vCPU-hours and 17 s of an H100.", "These runs were for 6 cuts of its faces together."]}}